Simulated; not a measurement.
{"formula": "La2Zn3Al5", "space_group": "Ibam", "property": "optical response and colour of a metal", "method": {"name": "r²SCAN", "program": "dft", "known_error": "In our tests on 21 metals, its reflectance near 633 nm missed the measured one by 4 percentage points in the median, but by 19 to 28 in copper, TiN and AuAl₂, and in an earlier test by 38 in VN."}, "notes": ["The spectrum is that of independent particles, without local fields or spin–orbit coupling. The free electrons' damping isn't calculated, but taken as 0.1 eV. The transitions between bands are smeared by 0.1 eV, and their lifetimes, which would smooth peaks and dips, are left out.", "A reflectance is a flat surface's at normal incidence, and the colour is that of its mirror reflection in daylight. They and ε are means over polarisations. The film is free-standing and has that mean ε, and the sunlight is AM1.5G. The sphere is far smaller than the wavelength, and a value for a range is a mean over photon energy.", "r²SCAN misplaces the f levels of La, so the transitions from or to them are unreliable.", "The lowest plasmon is taken as the first energy at which ε₁ rises through zero with an ε₂ under 2, or under 5 if that zero is sharp. The strongest peak of energy loss can lie far higher. Over 8 eV ε₁ often grazes zero, so the plasmon can be many eV wide, and another zero could have counted. Its energy hasn't been tested against measurement."], "structure": {"cell": {"a": 10.882, "b": 12.162, "c": 6.073}, "sites": [["La", "8j", 0.2472, 0.1263, 0], ["Zn", "4a", 0, 0, 0.25], ["Zn", "8j", 0.137, 0.3782, 0], ["Al", "4b", 0.5, 0, 0.25], ["Al", "8g", 0, 0.2571, 0.25], ["Al", "8j", 0.1336, 0.8773, 0]], "relaxed_in": "r²SCAN", "starting_structure": "a calculated one from the Alexandria database"}, "values": {"unscreened_plasma_energy_of_free_electrons_eV": 3.62, "least_unscreened_plasma_energy_over_polarisations_eV": 2.62, "polarisation_of_plasmon_and_onset": "along c", "lowest_plasmon_eV": 13.36, "interband_onset_eV": null, "reflectance_percent": {"450 nm": 60, "550 nm": 58, "633 nm": 59, "650 nm": 58}, "permittivity_at_633_nm": {"ε1": 0.85, "ε2": 29}, "interband_ε2": {"0.5 eV": 49, "0.75 eV": 43, "1 eV": 41, "1.25 eV": 35, "1.5 eV": 29, "2 eV": 28, "3 eV": 18, "5 eV": 8.1}, "colour_CIELAB": {"L*": 81, "a*": 2, "b*": -1, "C*": 2}, "sunlight_absorbed_by_an_opaque_piece_percent": 39, "daylight_through_a_10_nm_film_percent": 17, "width_of_hyperbolic_range_eV": 0.0, "absorption_of_a_small_sphere_in_water_um2_per_um3": {"400 to 700 nm": 11, "700 to 1350 nm": 4.3}, "mean_interband_ε2_from_800_to_2500_nm": 39}, "ground_state": {"method": "r²SCAN", "program": "dft", "energy_above_hull_meV_per_atom": 1, "magnetic_order": "none"}, "notes_on_the_results": {"notes": ["The free electrons' plasma energy is 3.62 eV (2.6 along a, 4.0 along b and 4.1 along c). The plasmon is given for light polarised along c, where the crystal conducts best. That polarisation's ε₁ first rises through zero at 0.92 eV, but with an ε₂ of 40 that is too damped to count as a plasmon. The lowest zero that is sharp, or has little loss, is the plasmon at 13.36 eV.", "For light polarised along c, the ε₂ of the transitions between bands is already over 1 at 0.3 eV, the lowest energy that is looked at, so no onset is given. A clear window, in which it stays under 1 just above the plasmon, is looked for only where the plasmon lies under 5 eV.", "At 633 nm, by axis, ε is −0.35 + 23i along a, 1.2 + 32i along b and 1.7 + 31i along c. Depending on the polarisation, it reflects 56% along a, 60% along b and 60% along c, a contrast of 4 points.", "The absorption of a small sphere of it in water has no strong, clear peak between 0.5 and 5 eV, but rises to 60 μm² per μm³ by 5 eV. The sphere's plasmon needs ε₁ near −3.5 and a small ε₂.", "From 1.17 eV to 2.01 eV, ε₁ is negative for one polarisation and positive for another, and that is the widest of several such stretches. But to count as hyperbolic it has to be larger in size than ε₂ in both, and no such range is 0.05 eV wide. Within that stretch it comes nearest at 1.39 eV, where ε is −3.1 + 31i along a, 3.2 + 30i along b and 2.6 + 31i along c."]}, "run_times": {"this_property": ["r²SCAN single point with independent-particle optics (20 atoms, 144 k-points, 237 bands, k·p interpolation between the k-points): 83 s on 16 vCPUs (AMD EPYC)."]}}